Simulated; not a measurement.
{"formula": "Pr2Fe2O3S2", "space_group": "I4/mmm", "property": "relaxed structure and formation energy", "method": {"name": "r²SCAN", "program": "our DFT code", "known_error": "On compounds of trivalent lanthanides with 4f in the core in our tests, it missed measured volumes by 1.5% and five formation enthalpies by 0.1 eV per atom on average. Its competing phases and elements may have used any of our builds. Put on one zero, their energies agreed within 0.13 meV per atom in nine of ten, but about one magnetic run in fifty ended in another state."}, "notes": ["A learned potential took the relaxation's first steps, and DFT finished it. No distortion of lower symmetry was looked for, except any that an order of spins or orbitals brings, so the crystal may be unstable against one.", "The hull is built from a list of measured and predicted phases of these elements, in the same method. Most of those were relaxed by a learned potential and then loosely by DFT, which in a few left the potential's cell as it was.", "A label such as O1 counts that element's sites, in the structure's order.", "Our list of phases has no other structure of this formula, so none was compared.", "Pr is calculated as trivalent, with its 4f electrons held in the core, so their moment and levels are left out. Its PAW file is pslibrary's, regenerated with an added f projector that was set by agreement with VASP.", "Holding 4f in the core leaves false steps in formation energy from one lanthanide to the next. In our tests against measurement, and relative to La₂O₃, the sesquioxides in plain r²SCAN are bound too weakly by 0.4 eV for each Pr, 0.25 for Nd and 0.1 for Sm, and too strongly by up to 0.1 for Tb to Er and 0.2 for Tm. Gd's and Lu's, with 4f in the valence, are 0.15 and 0.2 too weak on that scale. The steps are smaller in alloys. The energy above the hull mostly cancels these steps. A frozen 4f shell overstates the lanthanides' contraction. In our r²SCAN tests against measured cells, insulators' volumes were typically 2% too large with Pr or Nd and 1 to 2% too small with Dy to Tm, against 0.5% too large with Y, La or Lu. Pr's filled 4f level can really lie above the anions' bands, and narrow the gap greatly. Pr₂O₃'s measured optical gap is 3.9 eV (quoted by Boust et al., arXiv:2110.00400), while in our test HSE06 gave 5.3 with Pr's 4f shell frozen.", "Its gap is called direct or indirect in the zone of the magnetic cell, which is 4 times as large as the crystal's primitive cell and folds its bands.", "r²SCAN can choose the wrong magnetic order, or give one to a crystal that really has none.", "r²SCAN puts the magnetic metals Cr, Fe and Co too low in energy beside many of their compounds, so this crystal's energy above the hull may be too high."], "caution": "Some of these results are doubtful; see the notes after them.", "values": {"formation_energy_eV_per_atom": -2.24, "energy_above_hull_meV_per_atom": 55, "band_gap_eV": 0.61, "gap_is_direct": true, "least_direct_gap_eV": 0.61, "density_g_per_cm3": 5.83, "volume_Å3_per_atom": 16.01, "magnetic_order_without_4f_moments": "antiferromagnetic", "kind_of_order_is_decided_in_this_method": true, "net_moment_without_4f_moments_μB_per_formula_unit": 0.0, "dimensions_of_bonding": 3, "is_polar": false, "nearest_neighbours_Å": {"Fe–O": 2.0, "Pr–O": 2.35, "Fe–S": 2.61}, "neighbours": {"Pr": "5 O (4 at 2.35 and 1 at 3.25 Å) and 4 S at 3.25 Å", "Fe": "2 O at 2.00 Å (180° apart), 4 S at 2.61 Å and 4 Fe at 2.84 Å [FeO₂S₄ octahedron, angles 80 to 100°]", "O1": "4 Fe at 2.00 Å and 2 Pr at 3.25 Å", "O2": "4 Pr at 2.35 Å", "S": "4 Fe at 2.61 Å and 4 Pr at 3.25 Å"}, "shortest_distances_of_other_pairs_Å": {"Pr–Pr": 3.75, "Pr–Fe": 3.82}, "lowest_mixture_of_other_formulas": [{"formula": "Pr2O2S", "space_group": "P-3m1", "share_of_atoms": 0.417, "formation_energy_eV_per_atom": -3.328, "structure_is_from": "the Materials Project"}, {"formula": "FeS", "space_group": "P4/nmm", "share_of_atoms": 0.278, "formation_energy_eV_per_atom": -0.55, "structure_is_from": "the Materials Project"}, {"formula": "PrFeO3", "space_group": "Pnma", "share_of_atoms": 0.278, "formation_energy_eV_per_atom": -2.723, "structure_is_from": "the Materials Project"}, {"formula": "Fe", "share_of_atoms": 0.028}], "energy_above_that_mixture_meV_per_atom": 55}, "structure": {"cell": {"a": 4.009, "c": 17.925}, "sites": [["Pr", "4e", 0, 0, 0.1815], ["Fe", "4c", 0, 0.5, 0], ["O", "2a", 0, 0, 0], ["O", "4d", 0, 0.5, 0.25], ["S", "4e", 0, 0, 0.4069]], "relaxed_in": "r²SCAN", "before_relaxation": {"source": "a calculated one from the Materials Project", "space_group": "I4/mmm", "cell": {"a": 4.075, "c": 18.034}, "sites": [["Pr", "4e", 0, 0, 0.1835], ["Fe", "4c", 0, 0.5, 0], ["O", "2a", 0, 0, 0], ["O", "4d", 0, 0.5, 0.25], ["S", "4e", 0, 0, 0.4044]]}}, "notes_on_the_results": {"notes": ["Through its 5 O and 4 S, Pr shares faces with 4 Pr and 4 Fe, edges with 4 Pr, and corners with 5 Pr and 8 Fe. Through its 2 O and 4 S, Fe shares faces with 4 Pr and 4 Fe, edges with 2 Fe, and corners with 8 Pr and 2 Fe (Fe–O–Fe 180°).", "The formation energy is relative to double hcp Pr, ferromagnetic bcc Fe, O₂ molecules and orthorhombic S₈.", "The relaxed crystal is itself among the listed phases, one from the Materials Project, and the Materials Project or the COD lists a sample in its space group.", "Without a U, the gap in r²SCAN of a compound with moments on an open d shell can be several times too narrow."]}, "run_times": {"relaxation_and_ground_state": ["The learned potential PET-OMat, first guess at the structure, which DFT may not use (9 atoms): 7 s on 4 vCPUs (Intel Xeon).", "Our DFT code, r²SCAN single point, 5 runs (9 atoms, spin-polarised): from 12 s (64 k-points) to 53 s (576 k-points) on 4 vCPUs (AMD EPYC), summing to 2.4 min.", "Our DFT code, r²SCAN single point (18 atoms, 196 k-points, spin-polarised, light settings): 13 s on 16 vCPUs (AMD EPYC).", "Our DFT code, r²SCAN relaxation (9 atoms, 243 k-points, spin-polarised, 8 steps): 58 s on 16 vCPUs (AMD EPYC).", "Our DFT code, r²SCAN single point, 2 runs (9 atoms, 400 k-points, light settings): 10 s and 15 s (spin-polarised) on 4 vCPUs (AMD EPYC).", "Our DFT code, r²SCAN single point, 8 runs (spin-polarised): from 11 s (18 atoms, 196 k-points, light settings) to 70 s (18 atoms, 288 k-points, light settings) on 16 vCPUs (AMD EPYC), summing to 4.4 min.", "Our DFT code, r²SCAN relaxation, 2 runs (18 atoms, spin-polarised): 24 s (160 k-points, 5 steps) and 43 s (80 k-points, 6 steps) on 16 vCPUs (AMD EPYC).", "Our DFT code, r²SCAN single point with band energies, 3 runs (36 atoms, 75 k-points, spin-polarised): from 61 s (bands at 41 k-points) to 92 s (bands at 108 k-points) on 16 vCPUs (AMD EPYC), summing to 3.6 min.", "Together these used 2.9 vCPU-hours."]}}